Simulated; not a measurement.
{"formula": "V4SiTe4S4", "space_group": "F-43m", "property": "Bader charges", "method": {"name": "r²SCAN, with Bader's analysis of the density", "program": "our DFT code", "known_error": "In our tests on over 100 crystals, our DFT code's and VASP's mean charges of an element differed by 0.01 e in the median, and by about 0.3 e at most, in perchlorates, where our DFT code's match a calculation with all the electrons."}, "notes": ["A Bader charge is not an oxidation state: in a salt it's usually smaller, and in an alloy it also counts how the atoms share the space.", "Our own script averages the atoms' charges, and gives any maximum of the density on a bond between two like atoms of a non-metal or metalloid to those atoms.", "The values leave out spin–orbit coupling.", "The remaining notes are on the crystal's structure and ground state.", "r²SCAN can choose the wrong magnetic order, or give one to a crystal that really has none."], "caution": "The crystal's structure or ground state is in some doubt; see the notes after the results.", "values": {"mean_charges_e": {"V": 1.36, "Si": 0.9, "Te": -0.61, "S": -0.97}, "mean_basin_volumes_Å3": {"V": 10.5, "Si": 16.4, "Te": 33.7, "S": 28.3}}, "structure": {"cell": {"a": 10.699}, "sites": [["V", "16e", 0.4022, 0.4022, 0.4022], ["Si", "4a", 0, 0, 0], ["Te", "16e", 0.1349, 0.1349, 0.1349], ["S", "16e", 0.6168, 0.6168, 0.6168]], "relaxed_in": "r²SCAN", "starting_structure": "a calculated one, made by putting other elements into a structure from the Materials Project or the Crystallography Open Database and relaxing it with the learned potential PET-OMat"}, "ground_state": {"method": "r²SCAN", "program": "our DFT code", "energy_above_hull_meV_per_atom": 69, "magnetic_order": "antiferromagnetic", "kind_of_order_is_decided_in_this_method": false}, "notes_on_the_results": {"notes": ["The remaining notes are on the crystal's structure and ground state.", "The magnetic order is undecided, since the states that were compared may fill their orbitals differently.", "In its magnetic order, a distortion strains the crystal by up to 1.0% and shifts atoms by up to 0.02 Å, which is averaged out in the structure that is given.", "Without a U, the gap in r²SCAN of a compound with moments on an open d shell can be several times too narrow."]}, "run_times": {"this_property": ["Our DFT code, r²SCAN single point with Bader charges (26 atoms, 64 k-points, spin-polarised): 45 s on 16 vCPUs (AMD EPYC)."]}}